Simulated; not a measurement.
{"formula": "NpSn2S4", "space_group": "Cmmm", "property": "electric field gradients and quadrupole couplings", "method": {"name": "r²SCAN+rVV10", "program": "dft", "known_error": "In our tests on 74 crystals, none a known magnet or with a U, 83 quadrupole couplings lay typically 10% from the measured ones, but small ones can be far off, and in four salts with nearly degenerate d orbitals Fe's Mössbauer splittings were mostly 1.6 to 3 times too large."}, "notes": ["The gradients are for atoms at rest. Vzz is the tensor's principal value of largest size. A coupling is the size of eQVzz/h, for the isotope's tabulated quadrupole moment Q (Stone, IAEA, INDC(NDS)-0833, 2021). A site's number counts its element's sites in the structure's order.", "Spin–orbit coupling is left out, which can move the gradients at and beside Np and Sn. In our tests it moved some heavy elements' by next to nothing, and Bi's in Bi₂Se₃ by over half.", "The remaining notes are on the crystal's structure and ground state.", "A partly filled 5f shell has several states in r²SCAN, and a calculation can end in one that is up to 0.1 eV per atom above the lowest, with another gap and another ranking of the magnetic orders.", "The ground state's moments on neptunium are the spins alone, without the orbital moments that spin–orbit coupling brings. The real moments on neptunium, and their order, may be quite different, or they may vanish.", "r²SCAN puts the filled 5f levels of neptunium too high and the empty ones too low, which can close a gap.", "r²SCAN+rVV10 can give a metal moments that are too large, or that the real one lacks, and can choose the wrong order."], "caution": "Some of these results are doubtful; see the notes after them.", "structure": {"cell": {"a": 8.136, "b": 11.488, "c": 4.061}, "sites": [["Np", "2a", 0, 0, 0], ["Sn", "4f", 0.25, 0.25, 0.5], ["S", "4h", 0.2222, 0, 0.5], ["S", "4i", 0, 0.2352, 0]], "relaxed_in": "r²SCAN+rVV10", "starting_structure": "a calculated one from the Alexandria database"}, "values": {"sites": {"Np": {"Vzz_1e21_V_per_m2": null}, "Sn": {"Vzz_1e21_V_per_m2": 1.03, "asymmetry": 0.23}, "S1": {"Vzz_1e21_V_per_m2": 7.44, "asymmetry": 0.11, "Vzz_axis": "along b (towards a neighbouring Sn)", "isotope": "33S", "quadrupole_coupling_size_MHz": 12.5, "highest_NQR_line_MHz": 6.25}, "S2": {"Vzz_1e21_V_per_m2": -7.31, "asymmetry": 0.03, "Vzz_axis": "along b (towards a neighbouring Np)", "isotope": "33S", "quadrupole_coupling_size_MHz": 12.3, "highest_NQR_line_MHz": 6.13}}}, "ground_state": {"method": "r²SCAN+rVV10", "program": "dft", "energy_above_hull_meV_per_atom": 112, "magnetic_order": "antiferromagnetic", "kind_of_order_is_decided_in_this_method": false}, "notes_on_the_results": {"notes": ["In 10²¹ V/m², Vzz comes out as −14.4 (asymmetry 0.78) at Np. That isn't given as a value, since the f shell may be partly filled, and this calculation can't be relied on for which of its orbitals are filled.", "By Löwdin's projections, S1's p orbital along the axis of Vzz holds 1.42 electrons, and the two across it 1.57 each on average; S2's p orbital along the axis of Vzz holds 1.62 electrons, and the two across it 1.48 each on average. These counts move charge from anions to cations, so they compare only between sites with like neighbours, and to about 0.03 electron. In our tests an imbalance of under 0.2 electron followed the gradient poorly.", "At Sn, a coarser mesh of k-points may change the gradient by up to a quarter, or by 0.04 × 10²¹ V/m² where it is small.", "The gradients are those of the magnetic state, whose order, uneven filling of the orbitals or slight distortion can give a site a gradient or an asymmetry that the structure's symmetry forbids. Where it makes a site's atoms differ, the largest is given. Vzz runs from +0.96 to +1.03 at Sn. An NQR line leaves out the hyperfine field of that order, which would split it.", "The remaining notes are on the crystal's structure and ground state.", "The ground state's bands, in r²SCAN+rVV10, touch or overlap only slightly, and that functional can close a real gap.", "Its orders lie further apart than couplings of spins could put them, mostly by their fillings of the 5f orbitals, so the order is in doubt."]}, "run_times": {"this_property": ["r²SCAN+rVV10 single point with electric field gradients, 2 runs (14 atoms, spin-polarised): 76 s (216 k-points) and 2.0 min (520 k-points) on 16 vCPUs (Intel Xeon).", "r²SCAN+rVV10 single point (14 atoms, 216 k-points, spin-polarised): 68 s on 16 vCPUs (Intel Xeon).", "Together these used 70 vCPU-minutes."]}}